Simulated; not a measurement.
{"material": "amorphous Hf₅₃Al₃₄Sr₁₃ oxynitride with 46% N", "family": "amorphous high-κ oxides", "design": {"base": "Hf", "second": "Al", "second_percent": 34, "third": "Sr", "third_percent": 13, "fourth": null, "fourth_percent": 0, "nitrogen": 46}, "nominal_atomic_percent": {"Al": 14.27, "Hf": 22.25, "N": 26.69, "O": 31.33, "Sr": 5.46}, "method": "One cell of this glass, which learned potentials quenched from the melt and DFT then relaxed. One cell's values scatter about the glass's. Springs kept the hot anions from pairing. So fast a quench leaves more disorder than a real glass has, and the composition may really crystallise or unmix. VASP then calculated the cells in r²SCAN+rVV10 at one k-point, without spin. A learned potential proposes how the ions follow a strain or a field, and directions in which it slides are pinned. That can leave one cell's modulus a fifth too high. The moduli are Voigt's averages, an upper bound. Neighbours are counted within 1.32 times the cation's usual distance to its three nearest anions, and their means are over the cations. The mean bond length averages each kind of bond's median. The formation energy is from the elements' crystals and molecules, with no correction. The electrons' responses are plain r²SCAN's. The spectrum is of independent electrons on a finer mesh, with the empty bands raised by HSE06's shift. Tauc's line is fitted where α is 30,000 to 200,000 per cm, and no gap is given where it ends well below the cells' lowest transitions. The index is at 633 nm, from ε∞ in a finite field, with that spectrum's dispersion.", "check_against_measurements": {"summary": "Against measurements on dense films and bulk glasses of oxides and oxynitrides, this method's mean error, and its root-mean-square error in a change, were: density 1% low and 5% (45 cases); Young's modulus 18% low and 21% (29 cases); index 1% high and 3% (34 cases); dielectric constant κ 3% low and 37% (76 cases); Tauc gap 13% low and 23% (31 cases, and 1 with no value). Over amorphous materials of all sorts, they were 1% high and 2% for 50 bond lengths, and 1% high and 13% for 53 coordination numbers. No formation energy or thermal conductivity was compared.", "properties": {"density": {"bar": "met", "least_change_taken_as_resolved": "12%"}, "Young's modulus": {"bar": "missed, with an error in a change of 21% (23% among films), against a bar of 11% and 64% for predicting no change", "least_change_taken_as_resolved": "26%"}, "refractive index": {"bar": "missed, with an error in a change of 4.1% among films, against a bar of 3.5% and 19% for predicting no change", "least_change_taken_as_resolved": "7%"}, "dielectric constant κ": {"bar": "missed, with an error in a change of 37% (45% among films), against a bar of 15% and 90% for predicting no change", "least_change_taken_as_resolved": "57%"}, "Tauc gap": {"bar": "missed, with an error in a change of 23%, against a bar of 9% and 39% for predicting no change", "least_change_taken_as_resolved": "26%"}, "mean bond length": {"bar": "missed, with an error in a change of 2.7% among films, against a bar of 2% and 22% for predicting no change", "least_change_taken_as_resolved": "4%"}, "mean coordination number": {"bar": "missed, with an error in a change of 13% (15% among films), against a bar of 10% and 69% for predicting no change", "least_change_taken_as_resolved": "17%"}}}, "atoms_in_the_cell": {"Al": 14, "Hf": 22, "N": 26, "O": 31, "Sr": 5}, "density_g_per_cm3": 7.038, "youngs_modulus_gpa": 139.059, "mean_coordination": 5.22, "mean_bond_length_angstrom": 2.116, "formation_energy_ev_per_atom": -2.545, "static_dielectric_constant": 14.725, "refractive_index": 2.17, "tauc_gap_ev": 3.738, "bulk_modulus_gpa": 121.025, "shear_modulus_gpa": 53.137, "electronic_dielectric_constant": 4.479, "hse06_gap_between_levels_at_gamma_ev": 3.722, "failures": [], "structure_from_the_learned_potential": {"cubic_cell_side_angstrom": 10.978, "positions_angstrom": {"Al": [[10.374, 4.865, 1.708], [0.336, 1.435, 8.878], [2.807, 8.852, 0.592], [9.567, 10.43, 9.586], [2.657, 1.21, 6.417], [6.471, 10.665, 8.423], [8.512, 1.324, 7.329], [7.137, 6.034, 9.603], [3.725, 6.794, 5.2], [10.914, 7.875, 2.042], [8.669, 3.17, 9.818], [7.596, 3.936, 1.196], [3.474, 0.363, 2.222], [10.761, 3.316, 7.21]], "Hf": [[3.998, 3.285, 1.242], [10.868, 0.942, 5.577], [3.319, 9.047, 7.885], [9.028, 3.138, 4.164], [6.418, 0.481, 4.759], [9.36, 10.028, 3.385], [3.512, 0.718, 9.784], [5.365, 8.397, 10.345], [1.393, 2.294, 3.311], [10.074, 1.411, 1.239], [0.962, 3.883, 10.336], [3.521, 5.734, 9.736], [2.927, 3.787, 7.422], [5.719, 2.526, 7.716], [0.301, 7.289, 10.037], [10.437, 9.075, 6.941], [9.357, 6.016, 7.015], [8.334, 8.833, 0.61], [2.411, 6.277, 1.875], [5.709, 5.643, 7.069], [1.53, 6.511, 7.29], [0.056, 5.7, 4.657]], "N": [[0.474, 6.102, 2.641], [7.382, 9.922, 4.052], [1.851, 0.947, 4.786], [9.066, 8.039, 2.261], [3.537, 9.775, 10.202], [10.166, 1.368, 3.437], [1.392, 7.768, 0.822], [4.545, 3.983, 8.711], [8.521, 2.414, 0.519], [3.479, 5.532, 6.558], [9.964, 8.796, 10.341], [2.493, 7.457, 8.971], [9.474, 2.396, 6.17], [6.85, 0.571, 6.854], [10.014, 0.088, 7.871], [10.381, 3.148, 9.07], [10.64, 7.216, 8.084], [8.755, 4.542, 2.488], [5.823, 3.744, 1.619], [2.787, 4.783, 0.468], [1.174, 2.065, 7.21], [4.102, 2.31, 6.44], [7.567, 6.076, 7.877], [10.35, 10.03, 5.217], [0.257, 4.964, 6.645], [1.817, 4.932, 8.847]], "O": [[10.701, 5.514, 10.971], [4.783, 0.392, 3.459], [4.009, 7.382, 0.527], [4.171, 1.274, 0.759], [8.845, 10.73, 1.428], [0.269, 3.266, 1.333], [0.271, 9.393, 2.776], [5.421, 0.966, 9.228], [7.736, 2.401, 8.553], [3.047, 0.085, 7.796], [5.604, 6.39, 5.167], [7.769, 10.439, 9.642], [0.197, 3.763, 4.136], [6.377, 3.929, 6.438], [6.23, 9.411, 0.861], [3.562, 6.866, 3.409], [3.129, 3.393, 3.026], [3.837, 8.407, 6.014], [1.607, 6.893, 5.228], [10.662, 0.616, 10.4], [9.028, 5.023, 5.149], [7.208, 7.407, 10.658], [9.691, 7.394, 5.59], [5.455, 9.206, 8.441], [1.878, 1.054, 1.882], [7.766, 4.638, 10.443], [7.233, 2.171, 4.093], [1.883, 2.003, 9.866], [1.41, 9.02, 6.997], [5.363, 6.505, 9.236], [3.253, 9.62, 2.111]], "Sr": [[1.88, 9.344, 4.44], [6.634, 0.868, 0.783], [7.847, 6.673, 3.913], [5.197, 3.702, 4.316], [5.297, 8.766, 3.031]]}}, "structure_relaxed_by_dft": {"cubic_cell_side_angstrom": 10.975, "positions_angstrom": {"Al": [[10.367, 4.865, 1.702], [0.349, 1.451, 8.87], [2.786, 8.846, 0.602], [9.575, 10.446, 9.567], [2.662, 1.204, 6.415], [6.472, 10.667, 8.427], [8.512, 1.333, 7.329], [7.128, 6.042, 9.602], [3.734, 6.773, 5.199], [10.913, 7.858, 2.038], [8.667, 3.185, 9.818], [7.586, 3.943, 1.202], [3.487, 0.355, 2.213], [10.761, 3.318, 7.204]], "Hf": [[3.974, 3.254, 1.264], [10.87, 0.942, 5.584], [3.298, 9.055, 7.896], [9.021, 3.138, 4.169], [6.421, 0.475, 4.758], [9.372, 10.025, 3.377], [3.51, 0.713, 9.785], [5.351, 8.391, 10.334], [1.384, 2.29, 3.316], [10.075, 1.416, 1.227], [0.96, 3.89, 10.335], [3.521, 5.736, 9.759], [2.921, 3.767, 7.431], [5.733, 2.528, 7.723], [0.306, 7.292, 10.027], [10.415, 9.063, 6.942], [9.356, 5.999, 7.024], [8.331, 8.844, 0.588], [2.436, 6.263, 1.876], [5.681, 5.622, 7.1], [1.541, 6.502, 7.269], [0.041, 5.697, 4.643]], "N": [[0.483, 6.094, 2.629], [7.381, 9.913, 4.037], [1.854, 0.93, 4.784], [9.064, 8.043, 2.25], [3.5, 9.76, 10.191], [10.182, 1.369, 3.434], [1.384, 7.742, 0.817], [4.572, 4.007, 8.693], [8.524, 2.428, 0.526], [3.468, 5.484, 6.515], [9.97, 8.807, 10.303], [2.5, 7.453, 8.97], [9.463, 2.412, 6.164], [6.858, 0.572, 6.85], [10.018, 0.106, 7.856], [10.377, 3.148, 9.063], [10.646, 7.202, 8.067], [8.746, 4.548, 2.497], [5.804, 3.724, 1.622], [2.782, 4.759, 0.471], [1.183, 2.076, 7.21], [4.109, 2.301, 6.446], [7.553, 6.058, 7.87], [10.354, 10.033, 5.215], [0.263, 4.96, 6.632], [1.831, 4.932, 8.85]], "O": [[10.686, 5.513, 10.962], [4.783, 0.389, 3.463], [3.99, 7.367, 0.538], [4.198, 1.247, 0.757], [8.855, 10.736, 1.418], [0.27, 3.266, 1.341], [0.276, 9.378, 2.775], [5.419, 0.963, 9.231], [7.736, 2.399, 8.561], [3.035, 0.099, 7.809], [5.595, 6.368, 5.178], [7.778, 10.447, 9.642], [0.2, 3.758, 4.131], [6.381, 3.924, 6.436], [6.225, 9.419, 0.845], [3.57, 6.87, 3.414], [3.111, 3.422, 3.051], [3.818, 8.37, 6.044], [1.6, 6.884, 5.22], [10.673, 0.629, 10.388], [9.027, 5.037, 5.143], [7.197, 7.41, 10.657], [9.678, 7.408, 5.613], [5.447, 9.217, 8.446], [1.919, 1.097, 1.856], [7.745, 4.641, 10.444], [7.238, 2.163, 4.09], [1.902, 2.024, 9.854], [1.394, 9.025, 7.012], [5.359, 6.52, 9.225], [3.249, 9.613, 2.115]], "Sr": [[1.883, 9.317, 4.445], [6.642, 0.875, 0.771], [7.826, 6.688, 3.933], [5.187, 3.726, 4.335], [5.302, 8.763, 3.021]]}}, "run_times": ["melt and quench on the learned potential PET-MAD-S 1.6 (with VASP's single points, to correct its pressure), 6 runs (97 to 98 atoms): 6,287 to 7,925 s each on 4 vCPUs (AMD EPYC).", "r²SCAN+rVV10 relaxation in VASP, 6 runs (97 to 98 atoms): 258 to 473 s each on 16 vCPUs (AMD EPYC, Intel Xeon).", "r²SCAN response to a field in VASP, 4 runs (97 to 98 atoms): 763 to 1,381 s each on 16 vCPUs (AMD EPYC).", "r²SCAN+rVV10 force constants in VASP, 4 runs (97 to 98 atoms): 542 to 1,063 s each on 16 vCPUs (AMD EPYC, Intel Xeon).", "r²SCAN+rVV10 elastic constants in VASP, 6 runs (97 to 98 atoms): 796 to 1,650 s each on 16 vCPUs (AMD EPYC, Intel Xeon).", "HSE06 levels in VASP, 4 runs (97 to 98 atoms): 95 to 264 s each on 16 vCPUs (AMD EPYC, Intel Xeon).", "r²SCAN optical spectrum in VASP, 4 runs (97 to 98 atoms): 321 to 534 s each on 16 vCPUs (AMD EPYC)."]}